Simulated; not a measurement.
{"formula": "NbCo7", "space_group": "Fm-3m", "property": "Bader charges", "method": {"name": "r²SCAN, with Bader's analysis of the density", "program": "our DFT code", "known_error": "In our tests on over 100 crystals, our DFT code's and VASP's mean charges of an element differed by 0.01 e in the median, and by about 0.3 e at most, in perchlorates, where our DFT code's match a calculation with all the electrons."}, "notes": ["Sites are numbered by element in the order of the structure's list, and are given only where an element's atoms differ by 0.05 e or more.", "A Bader charge is not an oxidation state: in a salt it's usually smaller, and in an alloy it also counts how the atoms share the space.", "Our own script averages the atoms' charges, and gives any maximum of the density on a bond between two like atoms of a non-metal or metalloid to those atoms.", "Electrons between the atoms, as in an electride, count as an atom's unless the density has a maximum there.", "The remaining notes are on the crystal's structure and ground state.", "r²SCAN puts the magnetic metals Cr, Fe and Co too low in energy beside many of their compounds, so one that has been made can seem unstable, most of all where that element is among its competing phases.", "r²SCAN can give a metal moments that are too large, or that the real one lacks, and can choose the wrong order."], "values": {"mean_charges_e": {"Nb": 1.1, "Co": -0.16}, "charges_of_unlike_sites_e": {"Co1": 0.13, "Co2": -0.2}, "mean_basin_volumes_Å3": {"Nb": 12.1, "Co": 11.5}}, "structure": {"cell": {"a": 7.173}, "sites": [["Nb", "4a", 0, 0, 0], ["Co", "4b", 0.5, 0.5, 0.5], ["Co", "24d", 0, 0.25, 0.25]], "relaxed_in": "r²SCAN", "starting_structure": "a guess, made by putting other elements into a known structure and scaling its cell"}, "ground_state": {"method": "r²SCAN", "program": "our DFT code", "energy_above_hull_meV_per_atom": 124, "magnetic_order": "ferromagnetic"}, "run_times": {"this_property": ["Our DFT code, r²SCAN single point with Bader charges (8 atoms, 1,024 k-points, spin-polarised): 41 s on 4 vCPUs (AMD EPYC)."]}}